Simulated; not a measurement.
{"formula": "Ga2TeSeS", "space_group": "Cc", "property": "electronic permittivity and Born charges", "method": {"name": "HSE06 perturbation theory, with the ions held, on the structure from r²SCAN+rVV10", "program": "dft", "known_error": "In our tests of HSE06 on 19 crystals without moments, the electronic permittivity was typically 2% from the measured one, and at worst 35% too low."}, "notes": ["The indices and the reflectance, at normal incidence, hold well below the gap and above the vibrations, and the polarisability is by Clausius and Mossotti's relation. A single permittivity is a mean over directions, and the single index and the reflectance follow from the mean electronic permittivity. The principal indices are listed lowest first, and the birefringence is their spread.", "Tensors have x along a and y in the plane of a and b, and a Born tensor is that of the atom at its site's listed position, with a row for each direction of the field. An element's sites are numbered in the structure's order.", "The structure's stability wasn't tested in HSE06.", "The values leave out spin–orbit coupling.", "The remaining notes are on the crystal's structure and ground state.", "The gap in r²SCAN+rVV10 is typically 20 to 30% too narrow, by our tests."], "caution": "Some of these results are doubtful; see the notes after them.", "structure": {"cell": {"a": 11.7, "b": 6.903, "c": 7.631, "beta": 121.27}, "sites": [["Ga", "4a", 0, 0.0535, 0], ["Ga", "4a", 0.1623, 0.386, 0.5061], ["Te", "4a", 0.0105, 0.4183, 0.1072], ["Se", "4a", 0.3606, 0.412, 0.1233], ["S", "4a", 0.1977, 0.0896, 0.6377]], "relaxed_in": "r²SCAN+rVV10", "starting_structure": "a calculated one from the Open Quantum Materials Database"}, "values": {"electronic_permittivity": 6.63, "refractive_index": 2.57, "principal_refractive_indices": [2.513, 2.549, 2.658], "birefringence": 0.145, "reflectance_below_the_gap": 0.194, "electronic_polarisability_Å3_per_formula_unit": 20.5, "electronic_permittivity_tensor": [[6.46, 0, -0.29], [0, 6.5, 0], [-0.29, 0, 6.92]], "born_charges_e": [{"site": "Ga1", "mean": 2.68, "tensor": [[2.51, 0.32, -0.03], [-0.66, 2.79, 0.31], [-0.45, 0.19, 2.73]]}, {"site": "Ga2", "mean": 2.6, "tensor": [[2.55, 0.45, -0.41], [-0.5, 2.5, 0.09], [0.07, 0.49, 2.75]]}, {"site": "Te", "mean": -1.4, "tensor": [[-0.92, -0.54, 0.52], [-0.45, -1.53, -0.22], [0.41, -0.18, -1.75]]}, {"site": "Se", "mean": -1.93, "tensor": [[-2.28, 0.04, 0.14], [-0.01, -1.21, 0.53], [0.14, 0.46, -2.31]]}, {"site": "S", "mean": -1.94, "tensor": [[-1.86, -0.67, -0.22], [-0.58, -2.55, 0.13], [-0.18, 0.14, -1.42]]}]}, "ground_state": {"method": "r²SCAN+rVV10", "program": "dft", "energy_above_hull_meV_per_atom": 37, "magnetic_order": "none"}, "notes_on_the_results": {"notes": ["Those differ slightly, which adds to the error of any difference between the runs, and can by itself fail a check.", "The field's first k-mesh was too coarse, so HSE06's response is from a finer one."]}, "run_times": {"this_property": ["HSE06 single point (10 atoms, 24 k-points): 16 s on 16 vCPUs (AMD EPYC).", "HSE06 DFPT permittivity and Born charges with their ground state (10 atoms, 24 k-points): 8.7 min on 16 vCPUs (AMD EPYC).", "r²SCAN DFPT permittivity and Born charges with their ground state (10 atoms, 24 k-points): 69 s on 16 vCPUs (AMD EPYC).", "r²SCAN DFPT permittivity and Born charges with their ground state (10 atoms, 60 k-points, further k-points of its own for the field's response): 32 s on 16 vCPUs (AMD EPYC).", "HSE06 DFPT permittivity and Born charges with their ground state (10 atoms, 75 k-points, further k-points of its own for the field's response): 2.8 min on 32 vCPUs (AMD EPYC).", "Together these used 4.4 vCPU-hours."]}}